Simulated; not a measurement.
{"formula": "RbPbNbSe4", "space_group": "P2_1/m", "property": "Bader charges", "method": {"name": "r²SCAN+rVV10, with Bader's analysis of the density", "program": "our DFT code", "known_error": "In our tests on over 100 crystals, our DFT code's and VASP's mean charges of an element differed by 0.01 e in the median, and by about 0.3 e at most, in perchlorates, where our DFT code's match a calculation with all the electrons."}, "notes": ["Sites are numbered by element in the order of the structure's list, and are given only where an element's atoms differ by 0.05 e or more.", "A Bader charge is not an oxidation state: in a salt it's usually smaller, and in an alloy it also counts how the atoms share the space.", "Our own script averages the atoms' charges, and gives any maximum of the density on a bond between two like atoms of a non-metal or metalloid to those atoms.", "The values leave out spin–orbit coupling.", "The remaining notes are on the crystal's structure and ground state.", "With spin–orbit coupling a gap in r²SCAN+rVV10 is usually too narrow, so it needn't be nearer the real one than the gap without."], "caution": "The crystal's structure or ground state is in some doubt; see the notes after the results.", "structure": {"cell": {"a": 7.12, "b": 7.227, "c": 9.163, "beta": 107.52}, "sites": [["Rb", "2e", 0.2358, 0.25, 0.4339], ["Pb", "2e", 0.2528, 0.25, 0.9386], ["Nb", "2e", 0.7071, 0.25, 0.8154], ["Se", "2e", 0.907, 0.25, 0.6454], ["Se", "2e", 0.9131, 0.25, 0.075], ["Se", "4f", 0.4868, 0.5093, 0.7748]], "relaxed_in": "r²SCAN+rVV10", "starting_structure": "a calculated one from the Alexandria database"}, "values": {"mean_charges_e": {"Rb": 0.83, "Pb": 1.03, "Nb": 1.68, "Se": -0.88}, "charges_of_unlike_sites_e": {"Se1": -0.93, "Se2": -0.86, "Se3": -0.87}, "mean_basin_volumes_Å3": {"Rb": 29.0, "Pb": 25.9, "Nb": 15.5, "Se": 38.6}}, "ground_state": {"method": "r²SCAN+rVV10", "program": "our DFT code", "energy_above_hull_meV_per_atom": 41, "magnetic_order": "none"}, "notes_on_the_results": {"notes": ["The remaining notes are on the crystal's structure and ground state.", "Spin–orbit coupling narrows the gap in r²SCAN+rVV10 little, if at all. In our tests on such compounds of Pb, Bi or Po, that gap was typically 20 to 30% narrower than HSE06's, which may itself be too wide."]}, "run_times": {"this_property": ["Our DFT code, r²SCAN+rVV10 single point with Bader charges (14 atoms, 90 k-points): 23 s on 16 vCPUs (Intel Xeon)."]}}